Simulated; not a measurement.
{"formula": "MgGeO3", "space_group": "R-3", "property": "point defect", "of": {"defect": "F on O's site"}, "method": {"name": "HSE06 supercell at one k-point, with the atoms held where r²SCAN left them after a search in PBEsol, and corrected for its size", "program": "VASP 6.6.1, with our DFT code for the band gap and the permittivities, and pydefect 0.10.1 for the correction", "known_error": "Twenty donors' levels were 0.13 eV from measured ones on average, but the eight deeper than 0.1 eV were 0.3 off and the worst 1.2."}, "notes": ["Charges from +1 to −1 were calculated, in a supercell of 80 atoms whose images lie 9.9 Å apart. There, at one mean-value k-point, away from Γ, VASP relaxed eleven defect structures with PBEsol, and then, with r²SCAN, the best at each charge that the defect held. A relaxation stops, often at its first step in the second functional, once it is predicted to gain under 4 meV more in the first or 8 meV in the second, and that gain is counted. One that runs out of steps may have up to 50 meV left. The size correction (after Kumagai and Oba) uses a static permittivity of 10.2.", "Only the nearest neighbours are listed, so longer bonds may be left out.", "The remaining notes are on the crystal's structure and ground state.", "The measured crystal that matches it was made under high pressure, and may be only metastable at normal pressure.", "A real form can lie above another if it is made at high pressure or temperature. DFT can also misrank two forms, as r²SCAN puts rutile above anatase, and hcp Co above bcc.", "The gap in r²SCAN is typically 20 to 30% too narrow, by our tests."], "caution": "Some of these results are doubtful; see the notes after them.", "structure": {"cell": {"a": 4.943, "c": 13.749}, "sites": [["Mg", "6c", 0, 0, 0.1415], ["Ge", "6c", 0, 0, 0.3463], ["O", "18f", 0.0175, 0.3759, 0.9227]], "relaxed_in": "r²SCAN", "starting_structure": "a measured one from the Crystallography Open Database"}, "values": {"host_band_gap_eV": 5.94, "stable_charges": null, "transition_levels": [{"charges": "+1/-1", "above_valence_band_eV": null, "below_conduction_band_eV": null}]}, "ground_state": {"method": "r²SCAN", "program": "our DFT code", "energy_above_hull_meV_per_atom": 9, "magnetic_order": "none"}, "notes_on_the_results": {"notes": ["VASP then ran HSE06 on three of the defect's structures and on the perfect cell, with the atoms held. Those are the states that were stable in r²SCAN or might become so, and the hybrid hasn't tested any other charge. The valence-band top is the perfect cell's highest level, moved by r²SCAN's step from its k-point to the true top, and the gap of 5.9 eV is HSE06's by our DFT code.", "As the Fermi level rises through the gap, the defect's charge seems to go from +1 to −1. (+1/−1) isn't settled: at a charge of 0, the study in r²SCAN, with self-interaction taken out, traps its electron, and the hybrid binds it less than that study does, and by under 0.6 eV if at all, on a structure from that study. Whatever that state's energy, the charges +1 and −1 cross 5.32 eV above the valence-band top and 0.62 eV below the conduction-band bottom, so the donor level is at least that deep. The charge of −1 may not be stable at all, since the state at a charge of 0 may lie lower.", "Counting from the valence-band top, the study from r²SCAN's energies, in the same gap, has (+1/0) at 4.72 eV. That study's energy at a charge of 0 isn't plain r²SCAN's, whose self-interaction tends to spread a carrier. The trapped electron's energy is taken from its orbital, as calculated in the same structure without that carrier. Not all of that study's levels are settled.", "At a charge of +1, it has 2 Mg at 2.02 to 2.23 Å and 2 Ge at 2.03 to 2.23 Å, where O had 2 Ge at 1.86 to 1.95 Å and 2 Mg at 2.02 to 2.18 Å. At a charge of −1, it has 2 Mg at 1.87 to 1.95 Å and 1 Ge at 2.13 Å, where O had 2 Ge at 1.86 to 1.95 Å and 2 Mg at 2.02 to 2.18 Å (of which 1 Ge is now 2.42 Å away), and lies 0.6 Å off the site.", "With self-interaction taken out, the study in r²SCAN traps an electron 1.21 eV from the conduction-band bottom, at a charge of 0. Methods can differ by half an eV or more on such a carrier, even on one structure.", "These further numbers aren't settled. A state at a charge of 0 isn't counted, since a carrier is bound less than in r²SCAN with its self-interaction taken out. If it is counted, then by HSE06's own states, at +1, 0 and −1, the metastable (+1/0) lies 0.45 eV below the conduction-band bottom.", "No starting structure put a second electron into the first one's distortion, so a state with two may lie lower than any here, which would deepen its level or add one.", "HSE06 often makes so wide a gap too narrow, by a few tenths of an eV or, in the widest, by over 2 eV, so levels may lie further from one edge or both than is given, and one just inside the true gap may be missed.", "The remaining notes are on the crystal's structure and ground state.", "The crystal lies 9 meV per atom above another structure of this formula, a measured one (COD 9000963) in space group C2/c."]}, "run_times": {"this_property": ["Our DFT code, r²SCAN single point (10 atoms, 100 k-points): 6 s on 4 vCPUs (AMD EPYC).", "Our DFT code, HSE06 single point with band energies (10 atoms, 4×4×4 k-mesh, bands at 2 k-points): 13 s on 16 vCPUs (AMD EPYC).", "Our DFT code, r²SCAN single point with band energies (10 atoms, 6×6×6 k-mesh, bands at 4 k-points): 7 s on 4 vCPUs (AMD EPYC).", "Our DFT code, r²SCAN DFPT Γ-point phonons, permittivity and Born charges with their ground state (10 atoms, 100 k-points, further k-points of its own for the field's response): 8 s on 16 vCPUs (AMD EPYC).", "pydefect, finite-size charge corrections, 18 runs: 2 to 3 s each on 4 vCPUs, summing to 47 s.", "Its runs, timed or not, include those on the perfect crystal, and the semilocal search for the defect's structures."]}}